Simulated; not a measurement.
{"property": "local vibrational modes of a defect", "host": "bulk 2H-WS₂", "formula": "WS2", "defect": "N on a site of S", "symbol": "N_S", "charge": "0", "space_group_of_the_host": "P6_3/mmc", "series": ["Local modes of an atom on a site of S in bulk 2H-WS₂", "Local modes of N_S in bulk 2H-WS₂, by charge", "Local modes of N_S(0) across hosts"], "method": "Every value is calculated by DFT, and not measured, in the plane-wave PAW program VASP 6.6.1, and is in the meta-GGA r²SCAN unless it's under another method's name. The cell has 72 sites, on the measured lattice (Schutte et al., Journal of Solid State Chemistry, 1987, doi:10.1016/0022-4596(87)90057-0), with one mean-value k-point, a cutoff of 500 eV and the PAW files N_GW_new, S_GW and W_sv_GW. Each run began with a rough one in PBEsol. The form and spin that it starts from were the lowest at this charge in HSE06, in a search of many sites, shapes and spins in our DFT code, on an earlier build, in which this charge is stable for some Fermi levels. That leaves out states whose carrier spreads into the host's bands. Such a search misses a lower form in about 4% of cases. r²SCAN relaxed that start, and moved the light atom (N#1) by ±0.02 Å along three axes. The other force constants began as the perfect supercell's in r²SCAN, with guessed springs for new bonds. Those that a local mode needs were then calculated, by further moves along it, until at least 95% of it lay along calculated moves. That analysis is by our own code. To compare methods, the screened hybrid HSE06 and the GGAs PBEsol and RPBE were each set to relax the defect in that cell, and to move it there along the highest of those modes, up to three (only the highest of a degenerate set), allowing for a small change in their shape. All keep that one lattice. Each method's own would change its values. There is no dispersion term, spin–orbit coupling, temperature or zero-point expansion of the lattice.", "lab_check": "For modes of heavier atoms, r²SCAN passed a check against 45 measured lines in semiconductors, with none in an oxide. It found no mode for one. Its harmonic values of the rest were 2.0% off on average and 9% at worst, and its changes between defects in one host were 8% off, with the right sign in 269 of the 270 that were over 3%. HSE06 was about 2% off, and PBEsol and RPBE 3 to 4% too low. Over both H and heavier atoms, 45 isotope shifts were 4.6% off. Most of the measured lines were read in abstracts, reviews and tables, and no mode in a gap of the host's bands was among them.", "known_error": "In 95 defects in oxides, nitrides and other crystals with wide gaps, a cell of about twice this size changed local modes by 0.5% on average and 2.6% at most, but for one that relaxed otherwise. A 2×2×2 k-mesh changed those of about 120 defects by 0.2% on average and 3% at most. Harder PAW files at 950 eV changed 115 defects' modes by 0.5% on average and 7% at most. Moving every atom changed three defects' by at most 0.2%. A mode near a band's edge can count as local in one cell and not in another, and one can be missed if it's weakly localised, above all in a gap, or if it lies mostly on a displaced neighbour. Under 1,000 cm⁻¹ HSE06's values, which come from its forces, are now and then rough. ", "definitions": "A local mode here lies outside the perfect crystal's phonon bands (over 1% above their top, or in a gap and 2.5% clear of them), and has at least 30% of its kinetic energy on the light atoms and their neighbours. The defect's other atoms may have modes of their own, which are given apart, and only where they were calculated and lie over 2% above the bands. The point group is that of the atoms within about 3 Å of the defect, to 0.05 Å. Modes that it makes degenerate are given as one, at their mean, since the cell's shape and its k-points can split them, and can lower the point group too. Wavenumbers are harmonic unless they're called anharmonic, and are for each element's commonest isotope. Whether a mode shows in infrared absorption or Raman scattering isn't calculated. A light atom's force constants and own wavenumbers are with every other atom held, along its three principal axes, and aren't lines of a spectrum. Its quartiles are those of the wavenumbers among which its kinetic energy along that axis is shared once all atoms move. Inside the host's bands these are rough, since they rest mostly on the perfect crystal's force constants, and are no sharp lines. A small v is a vacancy.", "structure_in_r²SCAN": {"shape": "One N lies 0.55 Å from a 3-fold site of S, with 3 W at 2.01 Å.", "point_group": "C3v", "atoms_Å": {"N#1": "0.000 0.000 0.000", "W#2": "-1.497 0.863 -1.025", "W#3": "1.499 0.863 -1.025", "W#4": "0.001 -1.731 -1.029"}, "largest_force_left_eV/Å": 0.005}, "electrons_in_r²SCAN": {"net_spin_μB": 1, "moments_in_the_atoms'_spheres_μB": {"N#1": 0.13}, "least_gap_within_one_spin_at_the_k_point_eV": 0.58, "energies_of_other_net_spins_above_it_unrelaxed_eV": {"3 μB": 1.87}}, "top_of_the_host's_phonon_bands_in_r²SCAN": "449 cm⁻¹, from the force constants of a perfect cell of 120 sites. Those lack the long-range field of the longest longitudinal optical waves, which may lie higher, or in a gap. Without that field a gap among the optical bands can also close, and a mode in it then isn't listed.", "local_modes": [{"r²SCAN_wavenumber_cm⁻¹": 615, "degeneracy": 1, "lies": "37% above the host's phonon bands", "shares_of_its_kinetic_energy": {"N#1": 0.91}, "moves_for_a_longest_of_1": {"N#1": "0.03 -0.06 1.00"}, "changes_of_bonds_with_those_moves": {"N#1–W#2": 0.59, "N#1–W#3": 0.54, "N#1–W#4": 0.49}, "direction_of_N#1's_move": "4° from the c axis", "isotopes_in_r²SCAN": [{"change": "¹⁵N in place of ¹⁴N at N#1", "wavenumber_cm⁻¹": 596, "shift_cm⁻¹": -18.8}], "by_method_cm⁻¹": {"r²SCAN": 615, "HSE06": 626, "PBEsol": 600, "RPBE": 594}, "methods'_range_as_%_of_their_mean": 5.4}, {"r²SCAN_wavenumber_cm⁻¹": 595, "degeneracy": 2, "split_in_this_cell_into_cm⁻¹": [599, 591], "lies": "32% above the host's phonon bands", "shares_of_its_kinetic_energy": {"N#1": 0.96}, "isotopes_in_r²SCAN": [{"change": "¹⁵N in place of ¹⁴N at N#1", "wavenumber_cm⁻¹": 575, "shift_cm⁻¹": -19.3}], "by_method_cm⁻¹": {"r²SCAN": 599, "HSE06": 602, "PBEsol": 592, "RPBE": 582}, "methods'_range_as_%_of_their_mean": 3.3}, {"r²SCAN_wavenumber_cm⁻¹": 198, "degeneracy": 1, "lies": "in the gap between the host's phonon bands, from 190 to 299 cm⁻¹", "motion": "It's mostly a motion of other atoms, with under a tenth of its kinetic energy on N#1.", "shares_of_its_kinetic_energy": {"W#2": 0.28, "W#3": 0.27, "W#4": 0.23}, "moves_for_a_longest_of_1": {"N#1": "0.01 -0.01 -0.75", "W#2": "-0.91 0.41 0.00", "W#3": "0.91 0.37 -0.01", "W#4": "0.03 -0.90 -0.01"}, "changes_of_bonds_with_those_moves": {"N#1–W#2": 0.48, "N#1–W#3": 0.46, "N#1–W#4": 0.39}, "by_method_cm⁻¹": {"r²SCAN": 198, "HSE06": 200, "PBEsol": 195, "RPBE": 194}, "methods'_range_as_%_of_their_mean": 2.9}], "light_atoms_in_r²SCAN": [{"atom": "N#1", "neighbours_Å": {"W#2": 2.009, "W#3": 2.011, "W#4": 2.014}, "principal_axes": [{"axis": "0.12 -0.11 0.99", "force_constant_eV/Å²": 18.1, "own_wavenumber_cm⁻¹": 593, "quartiles_cm⁻¹": [610, 610, 610]}, {"axis": "-0.99 0.05 0.13", "force_constant_eV/Å²": 17.8, "own_wavenumber_cm⁻¹": 588, "quartiles_cm⁻¹": [600, 600, 600]}, {"axis": "0.07 0.99 0.11", "force_constant_eV/Å²": 17.4, "own_wavenumber_cm⁻¹": 581, "quartiles_cm⁻¹": [590, 590, 590]}]}], "bonds_by_method_Å": {"mean from N#1 to W#2, W#3 and W#4": {"r²SCAN": 2.011, "HSE06": 2.003, "PBEsol": 2.01, "RPBE": 2.024}}, "host_crystal": {"primitive_cell_Å": ["3.1530 0.0000 0.0000", "-1.5765 2.7306 0.0000", "0.0000 0.0000 12.3230"], "supercell_matrices": {"72 sites": [[-2, 2, 0], [-4, -2, 0], [1, 0, 1]]}}, "run_times": ["r²SCAN relaxation, force constants and local modes, in VASP, in the small cell (72 atoms): 5,379 s on 16 vCPUs (AMD EPYC).", "HSE06 relaxation and displacements, in VASP, in the small cell (72 atoms): 7,721 s on 32 vCPUs (AMD EPYC).", "PBEsol relaxation and displacements, in VASP, in the small cell (72 atoms): 1,116 s on 16 vCPUs (AMD EPYC).", "RPBE relaxation and displacements, in VASP, in the small cell (72 atoms): 1,203 s on 16 vCPUs (Intel Xeon).", "r²SCAN single point at another spin, in VASP, in the small cell (72 atoms): 294 s on 16 vCPUs (Intel Xeon)."]}